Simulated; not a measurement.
{"formula": "Sr3CeFe2O9", "space_group": "P-3m1", "property": "magnetic moments under pressure", "method": {"name": "r²SCAN+U (U = 1 eV on Ce and 2.5 eV on Fe), from cells of slightly less and more volume with the shape and atoms relaxed, at 0 K", "program": "dft", "known_error": "In our tests of r²SCAN on three strongly magnetic metals, the net moment's fall with pressure was within 12% of the measured one in two of them, but three times too small in YFe₂, and in 29 crystals whose d ln m/d ln V was 1 or more, another meta-GGA found no magnetic order in half, and typically differed by a factor of two in the rest."}, "notes": ["The remaining notes are on the crystal's structure and ground state.", "r²SCAN+U can choose the wrong magnetic order, or give one to a crystal that really has none."], "caution": "The crystal's structure or ground state is in some doubt; see the notes after the results.", "values": {"log_moment_slope_with_log_volume": 0.31, "hydrostatic_bulk_modulus_GPa": 135}, "structure": {"cell": {"a": 5.638, "c": 7.142}, "sites": [["Sr", "1a", 0, 0, 0], ["Sr", "2d", "1/3", "2/3", 0.2927], ["Ce", "1b", 0, 0, 0.5], ["Fe", "2d", "1/3", "2/3", 0.8421], ["O", "3e", 0.5, 0, 0], ["O", "6i", 0.1742, 0.8258, 0.6899]], "relaxed_in": "r²SCAN+U (U = 1 eV on Ce and 2.5 eV on Fe)", "starting_structure": "a calculated one from the Alexandria database"}, "ground_state": {"method": "r²SCAN+U", "program": "dft", "energy_above_hull_meV_per_atom": 83, "magnetic_order": "ferromagnetic"}, "notes_on_the_results": {"notes": ["With 2% less and more volume (steps of 0.02 in ln V), and the shape and atoms relaxed, in the same magnetic order, the pressure changes by +2.84 and −2.57 GPa, which is a bulk modulus of 135 GPa. Each 1% of volume changes a by 0.29% and c by 0.42%.", "The integral of the spin density's size, which is 0.58 μB per atom, changes by −0.60% when squeezed and by +0.64% when stretched, so d ln m/d ln V is 0.31. The net moment doesn't change.", "The remaining notes are on the crystal's structure and ground state.", "The Fe ions lie on a symmetry axis and, by a rough count from the net moment, may have their d level partly filled, and no run started from a Jahn–Teller distortion that alternates from ion to ion. So r²SCAN+U could have missed a gap that needs such a distortion, or an order of the orbitals or charges.", "The crystal comes out as a metal with its U, which suits insulators: a U favours moments, and an order of charges or orbitals that would open a gap can be missed."]}, "run_times": {"this_property": ["r²SCAN+U relaxation in a fixed cell, 5 runs (15 atoms, 525 k-points, spin-polarised): from 61 s (5 steps) to 3.7 min (7 steps) on 16 vCPUs, summing to 10 min."]}}